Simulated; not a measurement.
{"material": "amorphous BeO on InP", "family": "amorphous insulators on silicon, germanium and other cubic channels", "design": {"channel": "InP", "host": "Be", "guest": null, "share": 0.5, "nitrogen": 0}, "what": "one periodic stack of amorphous BeO and InP(001), with two interfaces", "formula": "Be105In48O117P40", "method": "A stack is periodic, with two abrupt interfaces on InP(001), and has no native oxide, interlayer, hydrogen or fixed charge. Both of the channel's faces end in In. The insulator has just enough extra anions to take the electrons of the faces' cut bonds. The insulator was melted and quenched between the faces by the learned potential PET-MAD, with every mass set to 25 u, under restraints that keep the channel whole, its back bonds free of anions, the anions apart and the film unpolarised. Then r²SCAN relaxed it for up to about eight steps at one k-point, with the channel's inner planes held, and lined up the two sides by the potentials at their atoms. The insulator's edges are medians over 6 cells of the glass alone, which PET-MAD quenched and r²SCAN relaxed. They are from PBE0 with 1/ε∞ of exact exchange, in one snapshot of PET-MAD's zero-point and 300 K vibrations. The channel's edges are HSE06's at r²SCAN's lattice, with the valence edge raised as spin–orbit coupling raises r²SCAN's. The code is our DFT code, but for the channel's lattice and spin–orbit shift and the glass's ε∞, which are VASP's.", "check_against_measurements": {"summary": "This method failed its check, against internal photoemission from one group on 12 channels and photoemission from seven groups on silicon. Between channels, a change in the insulator's conduction edge over the channel's valence edge was 0.68 eV off (root mean square), where 0.5 was allowed and predicting no change gives 0.70. A change of insulator was 0.69 eV off for electrons, against 0.64, and 0.87 for holes, against 0.92. Without silica, both were about twice as far off as predicting no change. Against internal photoemission, the conduction edges of insulators other than silica lay 0.5 eV too low on silicon, on average, and 0.5 eV too high on germanium. Barriers for holes were 0.7 eV too high on average, and Al₂O₃'s and HfO₂'s on silicon 0.9 to 2.3 eV too high. Nine of the alloy channels weren't compared, SiGe among them. The channel's gap, which the barrier for electrons subtracts, is unchecked, as are the density, the permittivity and the bonds.", "properties": {}}, "caveats": ["The potential feels no long-range field, and it sets where the ions near the interface end up, and so the interface's dipole. Melting eight pairs again in r²SCAN moved their mean barriers by up to 0.7 eV, and the standard errors leave that out.", "A stack has a gap if r²SCAN gives it over 0.3 eV at its one k-point. The others are averaged in, and the mean is unsound if they are the majority.", "By our own rule, a cell is partly crystallised if its cations' strongest Bragg peak is over half a perfect crystal's. Glassy ones have 0.15 to 0.4 of it, and some lie between.", "The hybrid's gaps of these glasses can miss those of real films by about 2 eV either way. Silica's is 9.9 eV against a measured 8.9 (Afanas'ev and Stesmans, 2000)."], "this_stack": {"electron_barrier_ev": 4.145, "hole_barrier_ev": 2.861, "r2scan_gap_at_one_k_point_ev": 1.88}, "mean_of_all_stacks": {"electron_barrier_ev": 4.025, "hole_barrier_ev": 2.981, "percent_with_a_gap": 100.0}, "partly_crystallised": false, "strongest_bragg_peak_of_the_cations": 0.168, "mean_atom_of_the_channel_faces": {"bonds_to_insulator_anions": 2.125, "bonds_to_insulator_cations": 0.125, "bonds_along_the_face": 0.0, "share_with_under_four_bonds": 0.0}, "largest_force_left_ev_angstrom": 0.103, "quench_ps": 14.7, "structure_from_learned_potential": {"lattice_angstrom": [[11.81, 0.0, 0.0], [0.0, 11.81, 0.0], [0.0, 0.0, 31.1]], "sites_fractional": [["In", 0.989, 0.0022, 0.4616], ["In", 0.2987, 0.2804, 0.472], ["In", 0.0045, 0.5009, 0.4762], ["In", 0.2317, 0.7321, 0.4729], ["In", 0.5278, 0.0144, 0.479], ["In", 0.7419, 0.2798, 0.4843], ["In", 0.5159, 0.5183, 0.472], ["In", 0.7662, 0.7574, 0.4822], ["P", 0.1364, 0.3763, 0.4295], ["P", 0.3898, 0.1222, 0.4294], ["P", 0.126, 0.8728, 0.425], ["P", 0.3779, 0.6334, 0.4268], ["P", 0.6307, 0.3826, 0.4261], ["P", 0.8692, 0.1501, 0.4279], ["P", 0.6379, 0.8763, 0.4301], ["P", 0.8807, 0.6294, 0.4295], ["In", 0.0067, 0.2572, 0.3803], ["In", 0.2558, 0.0036, 0.3802], ["In", 0.9991, 0.7486, 0.3784], ["In", 0.2531, 0.5041, 0.3801], ["In", 0.5063, 0.2532, 0.3796], ["In", 0.7546, 0.0073, 0.3812], ["In", 0.5077, 0.7582, 0.3809], ["In", 0.7573, 0.5063, 0.38], ["P", 0.125, 0.125, 0.3323], ["P", 0.375, 0.375, 0.3323], ["P", 0.125, 0.625, 0.3323], ["P", 0.375, 0.875, 0.3323], ["P", 0.625, 0.125, 0.3323], ["P", 0.875, 0.375, 0.3323], ["P", 0.625, 0.625, 0.3323], ["P", 0.875, 0.875, 0.3323], ["In", 0.0, 0.0, 0.2848], ["In", 0.25, 0.25, 0.2848], ["In", 0.0, 0.5, 0.2848], ["In", 0.25, 0.75, 0.2848], ["In", 0.5, 0.0, 0.2848], ["In", 0.75, 0.25, 0.2848], ["In", 0.5, 0.5, 0.2848], ["In", 0.75, 0.75, 0.2848], ["P", 0.125, 0.375, 0.2373], ["P", 0.375, 0.125, 0.2373], ["P", 0.125, 0.875, 0.2373], ["P", 0.375, 0.625, 0.2373], ["P", 0.625, 0.375, 0.2373], ["P", 0.875, 0.125, 0.2373], ["P", 0.625, 0.875, 0.2373], ["P", 0.875, 0.625, 0.2373], ["In", 0.0, 0.25, 0.1899], ["In", 0.25, 0.0, 0.1899], ["In", 0.0, 0.75, 0.1899], ["In", 0.25, 0.5, 0.1899], ["In", 0.5, 0.25, 0.1899], ["In", 0.75, 0.0, 0.1899], ["In", 0.5, 0.75, 0.1899], ["In", 0.75, 0.5, 0.1899], ["P", 0.125, 0.125, 0.1424], ["P", 0.375, 0.375, 0.1424], ["P", 0.125, 0.625, 0.1424], ["P", 0.375, 0.875, 0.1424], ["P", 0.625, 0.125, 0.1424], ["P", 0.875, 0.375, 0.1424], ["P", 0.625, 0.625, 0.1424], ["P", 0.875, 0.875, 0.1424], ["In", 0.9933, 0.0053, 0.0942], ["In", 0.2564, 0.2442, 0.0932], ["In", 0.9993, 0.496, 0.0959], ["In", 0.2519, 0.7543, 0.0957], ["In", 0.5053, 0.9967, 0.0933], ["In", 0.7547, 0.2482, 0.0926], ["In", 0.5058, 0.4946, 0.095], ["In", 0.7533, 0.7506, 0.094], ["P", 0.1213, 0.369, 0.0484], ["P", 0.3885, 0.1229, 0.044], ["P", 0.1316, 0.8863, 0.0488], ["P", 0.3886, 0.6337, 0.0512], ["P", 0.6294, 0.3744, 0.0438], ["P", 0.8772, 0.1269, 0.0414], ["P", 0.6343, 0.8772, 0.0429], ["P", 0.8815, 0.6234, 0.0482], ["In", 0.0476, 0.2192, 0.9949], ["In", 0.2547, 0.0018, 0.9969], ["In", 0.0249, 0.7406, 0.0067], ["In", 0.2447, 0.5155, 0.0128], ["In", 0.4866, 0.2724, 0.9941], ["In", 0.7266, 0.0222, 0.9904], ["In", 0.5299, 0.7257, 0.9996], ["In", 0.7534, 0.5073, 0.9987], ["Be", 0.6729, 0.97, 0.7821], ["Be", 0.7265, 0.5072, 0.759], ["O", 0.4456, 0.7592, 0.8635], ["O", 0.1643, 0.4065, 0.5713], ["Be", 0.7391, 0.3012, 0.7114], ["Be", 0.199, 0.4037, 0.8919], ["Be", 0.5657, 0.9112, 0.7258], ["O", 0.8386, 0.3039, 0.5859], ["O", 0.9184, 0.4645, 0.8681], ["O", 0.1576, 0.6923, 0.6532], ["Be", 0.5204, 0.2509, 0.6799], ["O", 0.6364, 0.1519, 0.8714], ["Be", 0.239, 0.902, 0.5573], ["O", 0.5246, 0.2873, 0.9294], ["Be", 0.856, 0.2999, 0.9389], ["O", 0.4128, 0.392, 0.5014], ["Be", 0.0681, 0.3513, 0.8297], ["O", 0.2583, 0.7017, 0.9035], ["Be", 0.1529, 0.1353, 0.8495], ["O", 0.2805, 0.5896, 0.5769], ["Be", 0.1147, 0.7705, 0.6894], ["Be", 0.1661, 0.6071, 0.931], ["O", 0.4512, 0.1351, 0.6879], ["Be", 0.5362, 0.5485, 0.7482], ["O", 0.8326, 0.6261, 0.9167], ["O", 0.0654, 0.6838, 0.574], ["Be", 0.7453, 0.8131, 0.8571], ["O", 0.4524, 0.3034, 0.847], ["O", 0.8836, 0.8278, 0.8816], ["O", 0.7679, 0.724, 0.8167], ["O", 0.5901, 0.7236, 0.6671], ["Be", 0.357, 0.2689, 0.8066], ["O", 0.8466, 0.0037, 0.9419], ["Be", 0.7109, 0.6538, 0.6984], ["Be", 0.7733, 0.9671, 0.6728], ["O", 0.6401, 0.2146, 0.6943], ["O", 0.2102, 0.2132, 0.5237], ["Be", 0.7675, 0.0209, 0.5247], ["Be", 0.2531, 0.4647, 0.7612], ["O", 0.8756, 0.0299, 0.7044], ["O", 0.7711, 0.0725, 0.7846], ["Be", 0.2486, 0.756, 0.6282], ["Be", 0.7507, 0.215, 0.7883], ["Be", 0.3858, 0.4431, 0.6982], ["Be", 0.4208, 0.2632, 0.8961], ["Be", 0.6776, 0.2962, 0.5881], ["Be", 0.52, 0.1363, 0.7794], ["Be", 0.0592, 0.6749, 0.6233], ["O", 0.0507, 0.2092, 0.5747], ["O", 0.9576, 0.2191, 0.9394], ["Be", 0.5527, 0.213, 0.8384], ["Be", 0.9168, 0.2046, 0.5691], ["Be", 0.4669, 0.3242, 0.5415], ["Be", 0.8534, 0.628, 0.8134], ["O", 0.214, 0.8605, 0.7098], ["Be", 0.4261, 0.8098, 0.5367], ["O", 0.65, 0.165, 0.5895], ["O", 0.9836, 0.3784, 0.7927], ["Be", 0.5025, 0.4277, 0.6223], ["O", 0.6666, 0.1076, 0.5058], ["O", 0.4547, 0.5541, 0.7089], ["O", 0.303, 0.3925, 0.7998], ["O", 0.7182, 0.9529, 0.5679], ["O", 0.9739, 0.1455, 0.7788], ["O", 0.201, 0.5674, 0.7837], ["O", 0.1519, 0.642, 0.9797], ["Be", 0.0226, 0.0196, 0.7879], ["O", 0.6307, 0.3832, 0.6211], ["Be", 0.9446, 0.652, 0.7198], ["O", 0.0593, 0.9567, 0.7419], ["Be", 0.971, 0.2761, 0.7546], ["Be", 0.4752, 0.82, 0.652], ["Be", 0.6916, 0.7378, 0.7756], ["O", 0.9478, 0.5229, 0.7252], ["O", 0.2661, 0.4192, 0.7161], ["O", 0.3771, 0.7344, 0.6366], ["Be", 0.5909, 0.1799, 0.5447], ["O", 0.5099, 0.9112, 0.5332], ["O", 0.1729, 0.0849, 0.8947], ["Be", 0.59, 0.9155, 0.5739], ["Be", 0.862, 0.1131, 0.7502], ["O", 0.8618, 0.0959, 0.5525], ["O", 0.4189, 0.2183, 0.7642], ["Be", 0.1408, 0.7459, 0.8853], ["Be", 0.5962, 0.0882, 0.7034], ["Be", 0.1674, 0.3512, 0.6952], ["Be", 0.4741, 0.6337, 0.6686], ["Be", 0.1806, 0.9833, 0.7233], ["Be", 0.4931, 0.0471, 0.9208], ["O", 0.857, 0.9345, 0.5013], ["O", 0.1605, 0.7953, 0.7977], ["O", 0.8691, 0.104, 0.8653], ["O", 0.207, 0.4801, 0.9317], ["O", 0.8329, 0.7151, 0.7084], ["O", 0.6745, 0.4021, 0.738], ["Be", 0.7435, 0.0789, 0.5911], ["Be", 0.3393, 0.3062, 0.6289], ["O", 0.948, 0.8872, 0.5831], ["Be", 0.8894, 0.8884, 0.9275], ["O", 0.8165, 0.2749, 0.8302], ["O", 0.2032, 0.1577, 0.9719], ["O", 0.62, 0.3181, 0.5379], ["O", 0.4536, 0.8708, 0.7001], ["O", 0.3576, 0.5395, 0.8513], ["Be", 0.333, 0.9007, 0.6908], ["O", 0.6463, 0.8509, 0.7603], ["Be", 0.7162, 0.4371, 0.6532], ["Be", 0.9406, 0.1876, 0.8318], ["Be", 0.3799, 0.0947, 0.6497], ["O", 0.1109, 0.8687, 0.8726], ["Be", 0.4249, 0.4402, 0.8242], ["O", 0.617, 0.2413, 0.7935], ["O", 0.6732, 0.6549, 0.5832], ["Be", 0.1168, 0.3936, 0.6193], ["O", 0.856, 0.5204, 0.5797], ["Be", 0.368, 0.0795, 0.8517], ["O", 0.8276, 0.2444, 0.7437], ["Be", 0.6272, 0.1979, 0.9218], ["Be", 0.9451, 0.9822, 0.5436], ["O", 0.3116, 0.9873, 0.6535], ["Be", 0.5887, 0.6619, 0.5466], ["O", 0.0455, 0.3266, 0.7144], ["Be", 0.1576, 0.096, 0.5396], ["Be", 0.8184, 0.9137, 0.6032], ["Be", 0.7141, 0.6762, 0.9262], ["O", 0.8434, 0.4245, 0.9504], ["Be", 0.9311, 0.7138, 0.9113], ["O", 0.8823, 0.388, 0.5078], ["Be", 0.537, 0.8008, 0.9013], ["O", 0.491, 0.0823, 0.8264], ["O", 0.0618, 0.2323, 0.8463], ["Be", 0.2347, 0.0913, 0.7881], ["O", 0.0548, 0.6471, 0.8943], ["Be", 0.5973, 0.0203, 0.8559], ["O", 0.0959, 0.0352, 0.6287], ["O", 0.5169, 0.4639, 0.7872], ["O", 0.2818, 0.3023, 0.9075], ["Be", 0.7914, 0.6283, 0.5669], ["O", 0.2981, 0.8274, 0.5238], ["O", 0.3592, 0.3956, 0.9859], ["O", 0.8157, 0.5067, 0.7953], ["Be", 0.3631, 0.6595, 0.8693], ["O", 0.9553, 0.2028, 0.6469], ["O", 0.0651, 0.0138, 0.523], ["O", 0.7823, 0.8422, 0.6439], ["O", 0.8123, 0.0399, 0.6311], ["Be", 0.8673, 0.401, 0.8261], ["Be", 0.0482, 0.9111, 0.6214], ["O", 0.4654, 0.6959, 0.5537], ["O", 0.6305, 0.634, 0.5001], ["Be", 0.9539, 0.5009, 0.7747], ["O", 0.0033, 0.8551, 0.6678], ["Be", 0.3278, 0.7935, 0.9325], ["O", 0.7618, 0.2248, 0.9219], ["O", 0.4534, 0.1816, 0.5383], ["O", 0.392, 0.1233, 0.9031], ["O", 0.9515, 0.796, 0.9521], ["Be", 0.2903, 0.4599, 0.5742], ["Be", 0.6281, 0.6231, 0.6291], ["O", 0.6577, 0.6205, 0.7476], ["O", 0.3525, 0.1796, 0.6145], ["Be", 0.4034, 0.6424, 0.5947], ["O", 0.454, 0.7775, 0.9443], ["O", 0.2043, 0.3305, 0.6465], ["Be", 0.6459, 0.849, 0.6517], ["O", 0.1406, 0.6013, 0.5028], ["O", 0.8565, 0.713, 0.5376], ["O", 0.5517, 0.882, 0.6178], ["O", 0.1352, 0.4518, 0.8526], ["Be", 0.9595, 0.7575, 0.5627], ["Be", 0.113, 0.6666, 0.7837], ["Be", 0.1864, 0.9005, 0.8281], ["Be", 0.9599, 0.4182, 0.6938], ["O", 0.6655, 0.7687, 0.8976], ["O", 0.2611, 0.0761, 0.7395], ["Be", 0.9174, 0.5358, 0.6224], ["O", 0.9382, 0.9442, 0.815], ["O", 0.9922, 0.6105, 0.8091], ["O", 0.1898, 0.8607, 0.602], ["O", 0.7128, 0.5622, 0.6615], ["Be", 0.7661, 0.1972, 0.8697], ["Be", 0.4191, 0.884, 0.8615], ["Be", 0.8956, 0.3186, 0.6357], ["Be", 0.8574, 0.4095, 0.5561], ["Be", 0.3737, 0.1426, 0.7293], ["O", 0.3981, 0.3838, 0.5861], ["Be", 0.9803, 0.8804, 0.8536], ["O", 0.6549, 0.6305, 0.9683], ["Be", 0.8781, 0.7605, 0.6637], ["Be", 0.8776, 0.119, 0.9178], ["O", 0.494, 0.5639, 0.6245], ["O", 0.1414, 0.0249, 0.8116], ["O", 0.9371, 0.6569, 0.6388], ["O", 0.5881, 0.0895, 0.9543], ["Be", 0.1178, 0.8299, 0.7533], ["O", 0.0585, 0.7197, 0.7335], ["Be", 0.8852, 0.1069, 0.6625], ["O", 0.2605, 0.0331, 0.5651], ["O", 0.7006, 0.9424, 0.8375], ["Be", 0.8235, 0.0091, 0.828], ["Be", 0.3554, 0.1364, 0.5678], ["Be", 0.2102, 0.9602, 0.8964], ["Be", 0.5898, 0.3602, 0.7728], ["O", 0.8179, 0.3654, 0.6729], ["O", 0.2813, 0.1654, 0.825], ["Be", 0.0243, 0.5471, 0.8568], ["Be", 0.2462, 0.5019, 0.8252], ["O", 0.4394, 0.3543, 0.6649], ["Be", 0.2475, 0.1657, 0.9217], ["O", 0.6484, 0.9647, 0.6855], ["Be", 0.2205, 0.9911, 0.6177], ["O", 0.3084, 0.946, 0.8528], ["O", 0.5689, 0.0401, 0.7508], ["Be", 0.1419, 0.2871, 0.5546], ["Be", 0.8643, 0.5021, 0.9107], ["O", 0.9952, 0.4311, 0.6381], ["O", 0.5176, 0.9443, 0.8897], ["Be", 0.2963, 0.3898, 0.9448], ["Be", 0.1642, 0.618, 0.5527], ["Be", 0.0539, 0.1546, 0.6212], ["Be", 0.9752, 0.9421, 0.7045], ["O", 0.2653, 0.9077, 0.94]]}, "structure_after_r2scan": {"lattice_angstrom": [[11.81, 0.0, 0.0], [0.0, 11.81, 0.0], [0.0, 0.0, 31.1]], "sites_fractional": [["In", 0.9779, 0.9941, 0.4635], ["In", 0.284, 0.2713, 0.4724], ["In", 0.9928, 0.4935, 0.4766], ["In", 0.2188, 0.7252, 0.4735], ["In", 0.5133, 0.0053, 0.4791], ["In", 0.7298, 0.2707, 0.4849], ["In", 0.5027, 0.51, 0.4736], ["In", 0.7529, 0.7506, 0.4829], ["P", 0.1281, 0.3746, 0.4292], ["P", 0.3811, 0.118, 0.4292], ["P", 0.118, 0.8692, 0.4255], ["P", 0.3701, 0.6302, 0.4279], ["P", 0.6226, 0.3791, 0.427], ["P", 0.8628, 0.1458, 0.4292], ["P", 0.6295, 0.872, 0.4305], ["P", 0.8726, 0.6262, 0.4303], ["In", 0.0014, 0.252, 0.3807], ["In", 0.2498, 0.9985, 0.3803], ["In", 0.9939, 0.7435, 0.3787], ["In", 0.2488, 0.5006, 0.3803], ["In", 0.5011, 0.2485, 0.3801], ["In", 0.7498, 0.0027, 0.3819], ["In", 0.5022, 0.7531, 0.3813], ["In", 0.7518, 0.5015, 0.3806], ["P", 0.125, 0.125, 0.3323], ["P", 0.375, 0.375, 0.3323], ["P", 0.125, 0.625, 0.3323], ["P", 0.375, 0.875, 0.3323], ["P", 0.625, 0.125, 0.3323], ["P", 0.875, 0.375, 0.3323], ["P", 0.625, 0.625, 0.3323], ["P", 0.875, 0.875, 0.3323], ["In", 0.0, 0.0, 0.2848], ["In", 0.25, 0.25, 0.2848], ["In", 0.0, 0.5, 0.2848], ["In", 0.25, 0.75, 0.2848], ["In", 0.5, 0.0, 0.2848], ["In", 0.75, 0.25, 0.2848], ["In", 0.5, 0.5, 0.2848], ["In", 0.75, 0.75, 0.2848], ["P", 0.125, 0.375, 0.2373], ["P", 0.375, 0.125, 0.2373], ["P", 0.125, 0.875, 0.2373], ["P", 0.375, 0.625, 0.2373], ["P", 0.625, 0.375, 0.2373], ["P", 0.875, 0.125, 0.2373], ["P", 0.625, 0.875, 0.2373], ["P", 0.875, 0.625, 0.2373], ["In", 0.0, 0.25, 0.1899], ["In", 0.25, 0.0, 0.1899], ["In", 0.0, 0.75, 0.1899], ["In", 0.25, 0.5, 0.1899], ["In", 0.5, 0.25, 0.1899], ["In", 0.75, 0.0, 0.1899], ["In", 0.5, 0.75, 0.1899], ["In", 0.75, 0.5, 0.1899], ["P", 0.125, 0.125, 0.1424], ["P", 0.375, 0.375, 0.1424], ["P", 0.125, 0.625, 0.1424], ["P", 0.375, 0.875, 0.1424], ["P", 0.625, 0.125, 0.1424], ["P", 0.875, 0.375, 0.1424], ["P", 0.625, 0.625, 0.1424], ["P", 0.875, 0.875, 0.1424], ["In", 0.99, 0.0067, 0.0942], ["In", 0.2525, 0.2455, 0.0928], ["In", 0.9976, 0.4967, 0.096], ["In", 0.2488, 0.7558, 0.0962], ["In", 0.5029, 0.9981, 0.0929], ["In", 0.7519, 0.2497, 0.0925], ["In", 0.5038, 0.4955, 0.0951], ["In", 0.75, 0.7524, 0.0937], ["P", 0.1121, 0.3649, 0.0479], ["P", 0.3808, 0.1208, 0.0435], ["P", 0.1244, 0.8838, 0.0491], ["P", 0.3794, 0.6302, 0.0519], ["P", 0.6224, 0.3723, 0.0437], ["P", 0.8674, 0.1232, 0.0411], ["P", 0.6265, 0.8742, 0.0421], ["P", 0.8751, 0.6209, 0.0487], ["In", 0.032, 0.2149, 0.9944], ["In", 0.2447, 0.9994, 0.997], ["In", 0.0161, 0.7391, 0.007], ["In", 0.2345, 0.5135, 0.0134], ["In", 0.4744, 0.2733, 0.9946], ["In", 0.713, 0.0207, 0.9893], ["In", 0.5165, 0.7229, 0.9999], ["In", 0.7465, 0.5064, 0.9992], ["Be", 0.6489, 0.9592, 0.7822], ["Be", 0.704, 0.4961, 0.7599], ["O", 0.4243, 0.7498, 0.8639], ["O", 0.1425, 0.3968, 0.5715], ["Be", 0.7161, 0.29, 0.7119], ["Be", 0.179, 0.3966, 0.8932], ["Be", 0.542, 0.8991, 0.7262], ["O", 0.8251, 0.2936, 0.5856], ["O", 0.8975, 0.4525, 0.869], ["O", 0.1362, 0.6843, 0.6536], ["Be", 0.4956, 0.2403, 0.6814], ["O", 0.6152, 0.1423, 0.8722], ["Be", 0.212, 0.8995, 0.5567], ["O", 0.5045, 0.281, 0.9294], ["Be", 0.8381, 0.2904, 0.9398], ["O", 0.3965, 0.3845, 0.5023], ["Be", 0.0449, 0.3413, 0.8313], ["O", 0.2371, 0.6932, 0.9034], ["Be", 0.1301, 0.1257, 0.8512], ["O", 0.2608, 0.5795, 0.5777], ["Be", 0.0925, 0.7603, 0.6903], ["Be", 0.1488, 0.5997, 0.9317], ["O", 0.4246, 0.1265, 0.6897], ["Be", 0.5137, 0.5385, 0.7493], ["O", 0.8109, 0.6136, 0.9173], ["O", 0.0463, 0.6727, 0.5745], ["Be", 0.7205, 0.8018, 0.8576], ["O", 0.4307, 0.2939, 0.8478], ["O", 0.8624, 0.8156, 0.8828], ["O", 0.7437, 0.7127, 0.8175], ["O", 0.5717, 0.7113, 0.6686], ["Be", 0.3337, 0.2583, 0.8074], ["O", 0.8349, 0.9943, 0.9421], ["Be", 0.6874, 0.6438, 0.6982], ["Be", 0.7498, 0.9575, 0.6729], ["O", 0.616, 0.204, 0.6951], ["O", 0.1813, 0.2066, 0.5203], ["Be", 0.7509, 0.0119, 0.5249], ["Be", 0.229, 0.4534, 0.7619], ["O", 0.8536, 0.0202, 0.705], ["O", 0.748, 0.0613, 0.7851], ["Be", 0.2248, 0.7492, 0.6273], ["Be", 0.7275, 0.2045, 0.7891], ["Be", 0.3624, 0.4345, 0.6988], ["Be", 0.4003, 0.2558, 0.8968], ["Be", 0.6526, 0.2871, 0.5879], ["Be", 0.4963, 0.1254, 0.7803], ["Be", 0.0383, 0.6631, 0.6238], ["O", 0.0383, 0.1917, 0.5754], ["O", 0.939, 0.2074, 0.9393], ["Be", 0.5312, 0.2031, 0.839], ["Be", 0.9012, 0.1911, 0.5713], ["Be", 0.4469, 0.3151, 0.5421], ["Be", 0.8292, 0.6164, 0.8148], ["O", 0.191, 0.8512, 0.7109], ["Be", 0.4044, 0.8035, 0.5375], ["O", 0.6298, 0.1557, 0.5894], ["O", 0.9616, 0.3677, 0.7936], ["Be", 0.4802, 0.4191, 0.6231], ["O", 0.651, 0.0995, 0.5061], ["O", 0.4321, 0.5447, 0.7102], ["O", 0.2795, 0.3817, 0.8004], ["O", 0.6988, 0.9428, 0.5679], ["O", 0.9513, 0.1344, 0.7796], ["O", 0.1768, 0.5559, 0.7846], ["O", 0.1427, 0.6402, 0.9801], ["Be", 0.9994, 0.0082, 0.7891], ["O", 0.6081, 0.3737, 0.6211], ["Be", 0.9208, 0.642, 0.7212], ["O", 0.035, 0.945, 0.7433], ["Be", 0.9482, 0.2659, 0.7552], ["Be", 0.4469, 0.8166, 0.6508], ["Be", 0.6683, 0.7263, 0.776], ["O", 0.9237, 0.5122, 0.7263], ["O", 0.2425, 0.4101, 0.7165], ["O", 0.3534, 0.7305, 0.6345], ["Be", 0.5733, 0.171, 0.5441], ["O", 0.4906, 0.9032, 0.5336], ["O", 0.1524, 0.0765, 0.8965], ["Be", 0.5703, 0.9066, 0.5743], ["Be", 0.8391, 0.1021, 0.7507], ["O", 0.8446, 0.0851, 0.5535], ["O", 0.3951, 0.2073, 0.7654], ["Be", 0.1182, 0.7367, 0.8858], ["Be", 0.5757, 0.0771, 0.7049], ["Be", 0.1445, 0.3406, 0.6955], ["Be", 0.4595, 0.6223, 0.6706], ["Be", 0.1555, 0.9737, 0.7245], ["Be", 0.4747, 0.0397, 0.9217], ["O", 0.8417, 0.9256, 0.5019], ["O", 0.1369, 0.7845, 0.7991], ["O", 0.8481, 0.0943, 0.8661], ["O", 0.1862, 0.4721, 0.9333], ["O", 0.8102, 0.7046, 0.7088], ["O", 0.6523, 0.3913, 0.7386], ["Be", 0.7231, 0.0697, 0.5914], ["Be", 0.3186, 0.2957, 0.6298], ["O", 0.9269, 0.8769, 0.5846], ["Be", 0.8706, 0.8761, 0.9285], ["O", 0.7935, 0.2645, 0.8308], ["O", 0.189, 0.1539, 0.9726], ["O", 0.6024, 0.3088, 0.5379], ["O", 0.4307, 0.8589, 0.7004], ["O", 0.3347, 0.5292, 0.8522], ["Be", 0.3097, 0.8902, 0.6922], ["O", 0.6221, 0.8395, 0.761], ["Be", 0.6949, 0.4256, 0.6531], ["Be", 0.9188, 0.1768, 0.8318], ["Be", 0.3584, 0.0837, 0.6511], ["O", 0.0876, 0.86, 0.8741], ["Be", 0.4029, 0.4305, 0.8249], ["O", 0.5942, 0.2311, 0.794], ["O", 0.6518, 0.65, 0.5843], ["Be", 0.0954, 0.3836, 0.6195], ["O", 0.8298, 0.5095, 0.5807], ["Be", 0.3465, 0.0705, 0.8527], ["O", 0.8053, 0.2338, 0.7442], ["Be", 0.6074, 0.1926, 0.922], ["Be", 0.9269, 0.9697, 0.5448], ["O", 0.2927, 0.9745, 0.6536], ["Be", 0.5688, 0.6567, 0.5471], ["O", 0.0229, 0.3158, 0.7149], ["Be", 0.1318, 0.0933, 0.5424], ["Be", 0.7969, 0.9031, 0.6036], ["Be", 0.6931, 0.6657, 0.9267], ["O", 0.8357, 0.4153, 0.9528], ["Be", 0.9102, 0.7018, 0.9124], ["O", 0.8702, 0.3811, 0.5083], ["Be", 0.5144, 0.7905, 0.902], ["O", 0.4688, 0.0728, 0.8275], ["O", 0.0388, 0.2216, 0.8473], ["Be", 0.2105, 0.0816, 0.7895], ["O", 0.0334, 0.6371, 0.8956], ["Be", 0.5757, 0.0099, 0.8568], ["O", 0.0761, 0.0249, 0.6326], ["O", 0.4949, 0.4534, 0.7881], ["O", 0.2625, 0.2958, 0.9084], ["Be", 0.7689, 0.619, 0.5674], ["O", 0.2771, 0.8232, 0.5252], ["O", 0.3463, 0.3942, 0.9854], ["O", 0.7919, 0.4952, 0.7968], ["Be", 0.3414, 0.6501, 0.8697], ["O", 0.9346, 0.1923, 0.6462], ["O", 0.0491, 0.9985, 0.5257], ["O", 0.7595, 0.8328, 0.6445], ["O", 0.7899, 0.0308, 0.6318], ["Be", 0.844, 0.3898, 0.8272], ["Be", 0.0262, 0.9015, 0.623], ["O", 0.4442, 0.6875, 0.5533], ["O", 0.6156, 0.6285, 0.5015], ["Be", 0.9308, 0.4899, 0.7758], ["O", 0.9801, 0.8447, 0.669], ["Be", 0.3056, 0.7838, 0.9341], ["O", 0.7388, 0.2248, 0.9221], ["O", 0.4339, 0.1731, 0.5388], ["O", 0.371, 0.1152, 0.9046], ["O", 0.9293, 0.783, 0.9537], ["Be", 0.2694, 0.45, 0.5749], ["Be", 0.6079, 0.6132, 0.6296], ["O", 0.6353, 0.6093, 0.7484], ["O", 0.337, 0.1696, 0.6158], ["Be", 0.382, 0.6356, 0.5952], ["O", 0.4326, 0.7672, 0.9452], ["O", 0.1816, 0.318, 0.6469], ["Be", 0.6231, 0.8362, 0.6523], ["O", 0.127, 0.5951, 0.5032], ["O", 0.8373, 0.7029, 0.5392], ["O", 0.5306, 0.8728, 0.6182], ["O", 0.1133, 0.4416, 0.8539], ["Be", 0.9398, 0.7468, 0.5643], ["Be", 0.0893, 0.6552, 0.7847], ["Be", 0.1632, 0.8902, 0.8293], ["Be", 0.9367, 0.4076, 0.6949], ["O", 0.6431, 0.7586, 0.8987], ["O", 0.2356, 0.0665, 0.7409], ["Be", 0.8938, 0.5265, 0.623], ["O", 0.9148, 0.9335, 0.8163], ["O", 0.9685, 0.5998, 0.8102], ["O", 0.1649, 0.8542, 0.6017], ["O", 0.6923, 0.5505, 0.6615], ["Be", 0.745, 0.1881, 0.8713], ["Be", 0.3976, 0.8746, 0.8618], ["Be", 0.8752, 0.3088, 0.6355], ["Be", 0.8419, 0.4, 0.5565], ["Be", 0.3475, 0.1335, 0.7305], ["O", 0.3768, 0.374, 0.587], ["Be", 0.9575, 0.8687, 0.8545], ["O", 0.6389, 0.6234, 0.9699], ["Be", 0.8559, 0.7506, 0.6642], ["Be", 0.8718, 0.104, 0.9169], ["O", 0.4729, 0.556, 0.6256], ["O", 0.1181, 0.0144, 0.8131], ["O", 0.915, 0.6485, 0.6383], ["O", 0.571, 0.0828, 0.9543], ["Be", 0.0947, 0.819, 0.7546], ["O", 0.0355, 0.7087, 0.7344], ["Be", 0.8645, 0.0967, 0.6628], ["O", 0.2387, 0.0297, 0.5668], ["O", 0.678, 0.9316, 0.8385], ["Be", 0.8, 0.9982, 0.8285], ["Be", 0.3406, 0.124, 0.5697], ["Be", 0.1893, 0.9514, 0.8978], ["Be", 0.5676, 0.3499, 0.7735], ["O", 0.7962, 0.3539, 0.6728], ["O", 0.2585, 0.155, 0.8264], ["Be", 0.0026, 0.5367, 0.8576], ["Be", 0.2235, 0.4908, 0.8258], ["O", 0.4172, 0.3456, 0.6659], ["Be", 0.2308, 0.1574, 0.9224], ["O", 0.6257, 0.9555, 0.6865], ["Be", 0.1985, 0.9811, 0.619], ["O", 0.2862, 0.9363, 0.8538], ["O", 0.5454, 0.029, 0.7519], ["Be", 0.12, 0.2791, 0.5532], ["Be", 0.8474, 0.4904, 0.912], ["O", 0.9743, 0.4226, 0.6382], ["O", 0.4957, 0.9354, 0.8908], ["Be", 0.278, 0.3831, 0.9456], ["Be", 0.1468, 0.6103, 0.5531], ["Be", 0.0382, 0.1446, 0.6235], ["Be", 0.9515, 0.9308, 0.7057], ["O", 0.2442, 0.8986, 0.9412]]}, "definitions": "The barrier for holes is the channel's valence edge less the insulator's, and that for electrons is the insulator's conduction edge less the channel's. By our own rule, the glass's valence edge passes over one filled level for every 20 anions, which in oxides usually puts it 0.2 to 0.7 eV under the highest, and with nitrogen can put it further. Its conduction edge passes over up to as many empty levels that are spread over fewer than ten atoms.", "run_times": ["r²SCAN and HSE06 on the channel's crystal in our DFT code (8 atoms): 28 s on 16 vCPUs (AMD EPYC).", "melt, quench and vibrations of the glass with PET-MAD, 6 runs (152 atoms): 3,662 to 5,825 s each on 4 vCPUs (AMD EPYC).", "r²SCAN relaxation of the glass in our DFT code, 6 runs (152 atoms): 61 to 230 s each on 16 vCPUs (AMD EPYC, Intel Xeon).", "levels of the glass in our DFT code, once with HSE06 and twice with dielectric-dependent PBE0, 6 runs (152 atoms): 126 to 235 s each on 16 vCPUs (AMD EPYC, Intel Xeon).", "melt and quench of the insulator on the channel with PET-MAD, 10 runs (310 atoms): 820 to 2,294 s each on 16 vCPUs (AMD EPYC, Intel Xeon).", "r²SCAN relaxation of the stack in our DFT code, 10 runs (310 atoms): 160 to 337 s each on 16 vCPUs (AMD EPYC, Intel Xeon)."]}